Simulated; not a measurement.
{"formula": "Cr2AlB2", "space_group": "Cmmm", "property": "dilute substitutional solute", "of": {"solute": "Pd"}, "method": {"name": "r²SCAN supercell, relaxed in a fixed cell and corrected for its strain", "program": "dft", "known_error": "In pure non-magnetic metals, plain r²SCAN missed 22 measured heats of solution by 0.13 eV on average and up to 0.5, 32 changes of volume by 0.6 Å³ and up to 3.8, with transition metals' the worst, and 18 bindings with a vacancy by 0.07 eV and up to 0.2, and all three heats at saturation were 0.3 to 0.7 eV too high; no compound was checked; no magnet was checked in this functional."}, "notes": ["One atom of Pd took the place of one of Cr or Al or B in an antiferromagnetic supercell of 90 atoms that repeats every 9.3 Å, and the atoms were relaxed in the fixed cell. Each of three unlike sites was calculated.", "The remaining notes are on the crystal's structure and ground state.", "r²SCAN can give a metal moments that are too large, or that the real one lacks, and can choose the wrong order."], "values": {"heat_of_solution_from_its_element_eV": null, "heat_of_solution_at_saturation_eV": null, "change_of_volume_Å3_per_solute_atom": null}, "structure": {"cell": {"a": 2.917, "b": 10.998, "c": 2.928}, "sites": [["Cr", "4i", 0, 0.1478, 0], ["Al", "2c", 0.5, 0, 0.5], ["B", "4j", 0, 0.2945, 0.5]], "relaxed_in": "r²SCAN", "starting_structure": "a calculated one from the Materials Project"}, "ground_state": {"method": "r²SCAN", "program": "dft", "energy_above_hull_meV_per_atom": 0, "magnetic_order": "antiferromagnetic"}, "notes_on_the_results": {"notes": ["With the Pd on Cr, a check fails. The crystal itself has a lower form, into which the defect lets it relax. With the atom put back, the supercell of 90 atoms relaxes to 4 meV per atom under the crystal, or 0.39 eV in all. There Al has moved furthest, by 0.04 Å, and to within 0.1 Å the space group is Cmmm. In a metal, so small a gain may come from the sampling of k-points. It changes the moments of atoms over 5.1 Å away by up to 1.0 μB, so the supercell has left the crystal's magnetic state. With the Pd on Al, a check fails. The crystal itself has a lower form, into which the defect lets it relax. With the atom put back, the supercell of 90 atoms relaxes to 6 meV per atom under the crystal, or 0.51 eV in all. There Al has moved furthest, by 0.04 Å, and to within 0.1 Å the space group is Cmmm. In a metal, so small a gain may come from the sampling of k-points. It seems to shift the Fermi level of so small a supercell, which can make its energy far too high. It changes the moments of atoms over 5.1 Å away by up to 0.8 μB, so the supercell has left the crystal's magnetic state. So the numbers below are only as calculated, and none counts as a value.", "Its heat of solution on Cr is 0.26 eV, counted from fcc Pd (space group Fm-3m, ferromagnetic in r²SCAN, unlike the real metal; the moments lower that metal by about 10 meV per Pd atom). That is for the growth of the host that favours the solute most, with a chemical potential, counted from the element at 0 K, of −0.85 eV for Cr, in equilibrium with elemental Al and solid CrB₄ from the Materials Project. The heat would be 0.69 eV on Al and 5.43 eV on B, in the growth that favours each. So those differences needn't be site preferences. The Pd prefers the site of Cr to that of Al by 0.61 eV where the host is grown poorest in Cr, the site of Cr to that of Al by 0.31 eV where it is poorest in Al, and the site of Al to that of Cr by 0.14 eV where it is poorest in B. At saturation the heat on Cr is 2.17 eV, with chemical potentials, counted from the elements at 0 K, of −1.74 eV for Pd and −0.69 eV for Cr, in equilibrium with solid Cr₄AlB₄ from our own calculations, solid Pd₂Al₃ from the Materials Project and solid Cr₃AlB₄ from the Materials Project. That heat depends on how stable solid Cr₄AlB₄ really is, for which only a predicted structure was used. The higher the heat at saturation, the less dissolves.", "With the Pd on Cr, relaxing moves the nearest atoms: 6 B by 0.06 Å outwards. The Pd ends 0.26 Å off the site, and as nearest neighbours has 6 B at 2.31 to 2.43 Å and 4 Al at 2.56 Å. By the cell's stress and the host's bulk modulus, each atom of Pd would swell the crystal by 2.2 Å³, or 23% of a mean atom's volume. The solute is set against the supercell relaxed without it, which lies 0.39 eV under the undistorted crystal. The Pd itself has next to no moment. The cell has a net moment of 3.07 μB.", "With the Pd on B, a check fails. The crystal itself has a lower form, into which the defect lets it relax. With the atom put back, the supercell of 90 atoms relaxes to 6 meV per atom under the crystal, or 0.51 eV in all. There Al has moved furthest, by 0.04 Å, and to within 0.1 Å the space group is Cmmm. In a metal, so small a gain may come from the sampling of k-points. It seems to shift the Fermi level of so small a supercell, which can make its energy far too high. It changes the moments of atoms over 5.1 Å away by up to 0.8 μB, so the supercell has left the crystal's magnetic state. That bears only on a much dearer site's figure.", "No site between the atoms was calculated. Each cell was relaxed again after the Pd had been pushed 0.3 Å off its place, so that no symmetry could hold it. That gained no more than 0.02 eV. A lower form may still have been missed. Zero-point motion and the entropy of vibrations are left out."]}, "run_times": {"this_property": ["Choice of a supercell: 2 s on 16 vCPUs (AMD EPYC).", "r²SCAN single point, 15 runs (spin-polarised): from 61 s (10 atoms, 1,620 k-points) to 20 min (90 atoms, 180 k-points) on 16 vCPUs (AMD EPYC), summing to 2.3 h.", "r²SCAN relaxation in a fixed cell, 9 runs (90 atoms, 3×3×3 k-mesh, spin-polarised): from 5.0 min (6 steps) to 13 min (7 steps) on 16 vCPUs (AMD EPYC), summing to 75 min.", "Together these used 56 vCPU-hours.", "Its runs, timed or not, include those on the perfect crystal, but not any shared ones behind its elements' energies and its competing phases."]}}